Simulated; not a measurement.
{"formula": "SrLaSbTe", "space_group": "R3m", "property": "Mössbauer parameters", "of": {"nucleus": "121Sb"}, "method": {"name": "r²SCAN+rVV10", "program": "dft", "known_error": "In our tests its isomer shifts missed 16 measured ones by 0.5 mm/s on average, and its quadrupole couplings missed 83 measured ones of various elements, three of them Sb's, by 10% in the median."}, "notes": ["The parameters are for atoms at rest. Velocities are for the γ ray of 37.13 keV. The coupling is eQVzz, for the ground level's tabulated quadrupole moment Q of −543 mb (Stone, IAEA, INDC(NDS)-0833, 2021).", "The isomer shift is against InSb, from the density at the nucleus by a straight line that is fitted to the measured shifts of 16 sites. In our tests that line put InSb itself at +0.47 mm/s, and not at zero. How well it ranks similar crystals hasn't been tested.", "Spin–orbit coupling is left out, which can move the gradients at and beside Sb and Te. In our tests it moved some heavy elements' by next to nothing, and Bi's in Bi₂Se₃ by over half.", "The remaining notes are on the crystal's structure and ground state.", "Without spin–orbit coupling, a narrow gap in r²SCAN+rVV10 of a compound of Sb, Te, Hg or Tl can be too wide as well as too narrow.", "With spin–orbit coupling a gap in r²SCAN+rVV10 is usually too narrow, so it needn't be nearer the real one than the gap without."], "structure": {"cell": {"a": 4.674, "c": 22.954}, "sites": [["Sr", "3a", 0, 0, 0], ["La", "3a", 0, 0, 0.4928], ["Sb", "3a", 0, 0, 0.7514], ["Te", "3a", 0, 0, 0.2448]], "relaxed_in": "r²SCAN+rVV10", "starting_structure": "a calculated one from the Alexandria database"}, "values": {"sites": {"Sb": {"isomer_shift_mm_per_s": 1.23, "quadrupole_coupling_mm_per_s": -1.23, "Vzz_1e21_V_per_m2": 2.8, "asymmetry": 0, "Vzz_axis": "along c"}}}, "ground_state": {"method": "r²SCAN+rVV10", "program": "dft", "energy_above_hull_meV_per_atom": 66, "magnetic_order": "none"}, "notes_on_the_results": {"notes": ["By Löwdin's projections, Sb's valence shell holds 1.51 s and 4.00 p electrons, of which the p orbital along the axis of Vzz holds 1.34 electrons, and the two across it 1.33 each on average. These counts move charge from anions to cations, so they compare only between sites with like neighbours, and to about 0.03 electron. In our tests an imbalance of under 0.2 electron followed the gradient poorly. In a few test crystals an s electron was worth about −19 mm/s of shift, and a p electron +1."]}, "run_times": {"this_property": ["r²SCAN+rVV10 single point with electric field gradients (4 atoms, 256 k-points): 12 s on 4 vCPUs (AMD EPYC).", "r²SCAN+rVV10 single point (4 atoms, 256 k-points): 14 s on 4 vCPUs (AMD EPYC).", "Together these used 1.7 vCPU-minutes."]}}